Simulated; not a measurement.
{"formula": "MgCdZn2Te4", "space_group": "I-42m", "property": "point defect", "of": {"defect": "Cd vacancy"}, "method": {"name": "HSE06 supercell at one k-point, with the atoms held where r²SCAN+rVV10 left them after a search in PBEsol, and corrected for its size", "program": "VASP 6.6.1, with our DFT code for the band gap and the permittivities, and pydefect 0.10.1 for the correction", "known_error": "This sort of defect wasn't checked systematically, but donors' levels deeper than 0.1 eV were 0.3 eV from measured ones on average, and anion vacancies' 0.5 eV; it binds localised holes less deeply than our study in r²SCAN, by up to 2 eV in the widest gaps."}, "notes": ["Charges from +4 to −2 were calculated, in a supercell of 48 atoms whose images lie 11.7 Å apart. There, at one mean-value k-point, away from Γ, VASP relaxed 33 defect structures with PBEsol, and then, with r²SCAN+rVV10, the best at each charge that the defect held. A relaxation stops, often at its first step in the second functional, once it is predicted to gain under 4 meV more in the first or 8 meV in the second, and that gain is counted. One that runs out of steps may have up to 50 meV left. The size correction (after Kumagai and Oba) uses a static permittivity of 9.5 to 9.6 by axis.", "The remaining notes are on the crystal's structure and ground state.", "The gap in r²SCAN+rVV10 is typically 20 to 30% too narrow, by our tests.", "With spin–orbit coupling a gap in r²SCAN+rVV10 is usually too narrow, so it needn't be nearer the real one than the gap without."], "caution": "Some of these results are doubtful; see the notes after them.", "structure": {"cell": {"a": 6.249, "c": 12.684}, "sites": [["Mg", "2a", 0, 0, 0], ["Cd", "2b", 0, 0, 0.5], ["Zn", "4d", 0, 0.5, 0.25], ["Te", "8i", 0.2469, 0.2469, 0.134]], "relaxed_in": "r²SCAN+rVV10", "starting_structure": "a calculated one from the Alexandria database"}, "values": {"host_band_gap_eV": 2.24, "stable_charges": [2, 0, -1, -2], "further_charges_may_be_stable": true, "transition_levels": [{"charges": "+2/0", "above_valence_band_eV": 0.22, "below_conduction_band_eV": 2.02}, {"charges": "0/-1", "above_valence_band_eV": 0.67, "below_conduction_band_eV": 1.57}, {"charges": "-1/-2", "above_valence_band_eV": 0.73, "below_conduction_band_eV": 1.51}]}, "ground_state": {"method": "r²SCAN+rVV10", "program": "our DFT code", "energy_above_hull_meV_per_atom": 17, "magnetic_order": "none"}, "notes_on_the_results": {"notes": ["VASP then ran HSE06 on five of the defect's structures and on the perfect cell, with the atoms held. Those are the states that were stable in r²SCAN or might become so. The valence-band top is the perfect cell's highest level, moved by r²SCAN's step from its k-point to the true top, and the gap of 2.2 eV is HSE06's by our DFT code. These values leave out spin–orbit coupling, which narrows the ground state's gap by 0.27 eV.", "A hybrid can put a charge's structures and spins in another order than r²SCAN+rVV10 does, and tends to favour bonds between anions. So any other one that r²SCAN+rVV10 had relaxed was to be repeated too, if by r²SCAN+rVV10's differences of energy it would come within 0.2 eV of being stable in HSE06, within 0.5 eV at a charge that HSE06 hadn't yet run, or within 0.8 eV where it has more such bonds than r²SCAN+rVV10's choice. That added two runs, at a charge of +2. By those, the charge of +2 comes out stable too. Two further states at a charge of +1 were left out, since r²SCAN+rVV10 holds their carriers only loosely. One of them may be stable all the same.", "As the Fermi level rises through the gap, the defect's charge goes from +2 to 0, then −1, then −2. (+2/0) lies 0.22 eV above the valence-band top and 2.02 eV below the conduction-band bottom. It takes more than one electron at once, and there the charge +1 lies at most 0.22 eV higher (which is what a free hole adds to the charge of 0), so the size of any negative U isn't known. (0/−1) lies 0.67 eV above the valence-band top and 1.57 eV below the conduction-band bottom. (−1/−2) lies 0.73 eV above the valence-band top and 1.51 eV below the conduction-band bottom.", "Counting from the valence-band top, the study from r²SCAN+rVV10's energies, in the same gap, has (+3/0) unsettled at 0.01 eV; (0/−1) unsettled at 0.20 eV; (−1/−2) at 0.95 eV. That study's energy at a charge of −1 isn't plain r²SCAN's, whose self-interaction tends to spread a carrier. The trapped hole's energy is taken from its orbital, as calculated in the same structure without that carrier.", "At a charge of −2, its 4 nearest Te (at first 2.81 Å away) move about 0.25 Å inwards. At a charge of −1, with one unpaired electron and 54% of the atoms' spin on one Te, its 4 nearest Te (at first 2.81 Å away) move by up to 0.3 Å inwards. At a charge of 0, one Te atom nearby moves 1.0 Å towards the site, and then has 1 Zn at 2.67 Å, 1 Mg at 2.80 Å and 1 Te at 2.81 Å, while one other Te atom moves 0.9 Å towards the site. At a charge of +2, one Te atom nearby moves 3.4 Å, into the empty site, and then has 3 Te at 2.89 to 2.99 Å.", "With self-interaction taken out, the study in r²SCAN traps a hole 0.95 eV from the valence-band top, at a charge of −1. Methods can differ by half an eV or more on such a carrier, even on one structure.", "At a charge of 0 or above, the vacancy's holes can bond the anions around it in many ways. So further starting structures brought those anions together, or moved one towards the empty site. The most promising new structures, if any, were also relaxed in r²SCAN+rVV10, and count where it finds them clearly lower. A still lower one isn't ruled out. That near the valence-band top, and at so high a charge, (+2/0) may not lie in the gap at all, given the error of the correction for the cell's size.", "At a charge of +2 it has in effect become Te on Cd's site beside a vacancy of Te. No barrier to that change was calculated, so a plain vacancy may persist, with other levels. Only the nearest neighbours are listed, so longer bonds may be left out.", "The charge −1 is stable by only 0.03 eV, which is within this method's error, so it may not be stable at all."]}, "run_times": {"this_property": ["Our DFT code, r²SCAN single point, 2 runs (8 atoms): 4 s (36 k-points) and 11 s (147 k-points) on 4 vCPUs.", "Our DFT code, r²SCAN single point with band energies, 2 runs (8 atoms, 36 k-points): 6 s (bands at 17 k-points) and 15 s (bands at 39 k-points) on 4 vCPUs (AMD EPYC).", "Our DFT code, HSE06 single point with band energies (8 atoms, 75 k-points, bands at 3 k-points): 95 s on 16 vCPUs (AMD EPYC).", "Our DFT code, r²SCAN single point with band energies (8 atoms, 75 k-points, bands at 4 k-points): 10 s on 4 vCPUs (AMD EPYC).", "Our DFT code, r²SCAN DFPT Γ-point phonons, permittivity and Born charges with their ground state (8 atoms, 75 k-points, 6×6×6 k-mesh for the density and further k-points of its own for the field's response): 44 s on 16 vCPUs (AMD EPYC).", "pydefect, finite-size charge corrections, 48 runs: 2 to 5 s each on 4 vCPUs (AMD EPYC), summing to 2.3 min.", "Its runs, timed or not, include those on the perfect crystal, and the semilocal search for the defect's structures."]}}